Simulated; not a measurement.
{"step": "Ti(CH3CH(CH2)CH3)CpCl2* + H* → TiCpCl2* + CH3CH(CH3)CH3*", "abbreviations": {"CH3CH(CH2)CH3": "isobutyl, C4H9", "Cp": "cyclopentadienyl, C5H5"}, "face": "γ-TiAl(110)", "about": "Part of a network of reactions for the thermal atomic layer deposition of TiAl on itself. The slab was cut from the crystal at rev-vdW-DF2's lattice (a = 2.808, c = 4.064 Å), and is 8.4 Å thick, with its lowest 57% of atoms held and Al outermost. Its indices are those of the usual four-atom cell, whose a is √2 times that one. In rev-vdW-DF2 it had the lowest surface energy, by only 1 to 3%, of 8 endings of 5 low-index faces that aren't polar, each in its smallest cell, at chemical potentials midway between those of the film's equilibria with its two neighbouring solids. In rev-vdW-DF2's tests of this slab with Cl, CO and an adatom, a finer k-mesh than the energies' moved an energy of adsorption by up to 0.02 eV (1.3%), a wider cell (where the site was the same) by 0.02 eV (1.4%), and more held layers by 0.09 eV (6.0%), where the percentages are of those energies' mean size. The film is taken to be this form of the crystal, though it may grow in another, or be amorphous. The clean slab has no moment in rev-vdW-DF2, but r²SCAN+rVV10 has a magnetic state that is 5 meV an atom lower, which isn't used.", "method": "Plane-wave PAW DFT in our DFT code. rev-vdW-DF2 made the structures and vibrations, from starts that learned potentials proposed, and r²SCAN+rVV10, optB88-vdW and RPBE are single points on those structures. optB88-vdW is close kin to rev-vdW-DF2, so their agreement shows little, and RPBE has no dispersion, so it binds large fragments too weakly. A star marks what is adsorbed. Each fragment is alone in its cell on a clean face, where a film that grows is crowded and rough. Energies are electronic, with no zero-point energy unless they say so. The slab is Al64Ti48, with its lowest 64 atoms held, in a cell of 1.83 nm² by 27.5 Å, with a dipole correction. Its k-mesh is 2×2 shifted for structures and 2×2 shifted for energies, which are extrapolated from a Gaussian smearing of 0.2 eV. Each energy had a search for lower electronic states. rev-vdW-DF2's also tested for a magnet, and the other methods have spin only where it found one. Wavenumbers are with the slab held still, so by the reduced mass the stretch of a bond to one of its atoms is too low, by up to about half where that atom is much the lighter. Reactants and products are each at their lowest found, and apart, from runs that aren't among those timed here. Atoms count as bonded within 1.22 times the sum of their covalent radii plus 0.1 Å, and hollows of different stacking aren't told apart.", "search": "The learned potential PET-MAD began 18 scans and 40 guesses with the bonds half made, and refined the lowest, which it also tried at 24 other places. Another learned potential climbed from 32 copies of the lowest tops. A second search began from a low pose of Ti(CH3CH(CH2)CH3)CpCl2* that DFT had relaxed. DFT tried 3 of the lowest paths, and a lower one may exist. Moves between sites and conformers are taken to be faster than the step. One calculator jumped between all these structures, which is the likely cause of any warning on its trajectory's energy.", "known_errors": ["Against 15 barriers of small molecules on Ru, Rh, Ir and NiAl, derived from measurements (three are those of functionals that match molecular beams, one of them RPBE), the mean absolute error was 0.41 eV (46% of the mean size) in rev-vdW-DF2, 0.50 (55%) in r²SCAN+rVV10, 0.35 (39%) in optB88-vdW and 0.16 (18%) in RPBE. On average rev-vdW-DF2 put the 7 from the gas 0.56 eV (77%) too low, the 5 splittings on the surface 0.29 eV (31%) too low and the 3 recombinations 0.28 eV (22%) too high. In rev-vdW-DF2, 29 differences between them of over 0.2 eV (0.87 on average) were 58% off, and 86% had the right sign. So rev-vdW-DF2 missed our pass mark (0.2 eV and 25%, with differences under 50% off and 85% right in sign). RPBE met it. Trends between faces are barely tested. No measured case had a halogen, a precursor or a large ligand, or was on Mo or a silicide.", "In all 26 whole reactions that were checked against tabulated enthalpies (of metal halides, carbonyls and RuO₄), all four methods put the way from the gaseous precursor to the film too far uphill, by a mean 1.6 to 1.9 eV a molecule (47% to 57% of the mean size). Their spread doesn't show this error, and how it's shared among the steps is unknown.", "A random 162 steps were searched again on PET-MAD alone, about three times as hard and from another seed. In rev-vdW-DF2 its top was over 0.1 eV lower (about 14% of a typical barrier) in 24, and that much higher in 11. Only 10 of the lower ones were converged saddles that lead to the products, and those were at most 0.5 eV lower.", "As a test of the program alone, VASP made r²SCAN+rVV10 single points on the same structures for 1099 steps of smaller fragments without spin. Its barriers differed from our DFT code's by a mean 0.004 eV (0.6% of their mean size), and by at most 0.03."], "outcome": "The top is a saddle that was converged on DFT's forces, with a negative curvature along its mode. DFT relaxations from its two sides gave the structures before and after it. Those could stop at 0.05 eV/Å, so either may be a shelf and no true minimum.", "top_above_the_reactants_eV": {"rev-vdW-DF2": 1.35, "r²SCAN+rVV10": 1.46, "optB88-vdW": 1.32, "RPBE": 1.17, "range": "0.29 eV, 22% of their mean size (0.14 eV without RPBE)"}, "reaction_energy_eV": {"rev-vdW-DF2": -0.86, "r²SCAN+rVV10": -0.85, "optB88-vdW": -0.86, "RPBE": -1.54, "range": "0.69 eV, 67% of their mean size (0.01 eV without RPBE)", "signs": "agree"}, "rates": {"about": "By transition-state theory, at kT/h over the highest in free energy of the top and the two sides, with no tunnelling, diffusion or count of equivalent paths. Where two fragments meet, a constant is per site, and is to be multiplied by both coverages. The adsorbate's atoms vibrate harmonically on a rigid slab, with imaginary modes and those under 50 cm⁻¹ raised to that, which understates the entropy of what is loosely bound.", "°C": [200, 300, 400], "forward": {"rev-vdW-DF2_zero_point_change_to_the_top_eV": 0.05, "rev-vdW-DF2_prefactor_over_the_top_at_300_°C_per_s": "2.6e+13", "log10_rate_constant_per_s": {"rev-vdW-DF2": [-1.6, 1.1, 2.9], "r²SCAN+rVV10": [-2.7, 0.1, 2.1], "optB88-vdW": [-1.2, 1.4, 3.2], "RPBE": [0.4, 2.7, 4.3], "range": [3.1, 2.6, 2.2], "range_without_RPBE": [1.5, 1.3, 1.1]}}, "backward": {"rev-vdW-DF2_zero_point_change_to_the_top_eV": -0.13, "rev-vdW-DF2_prefactor_over_the_top_at_300_°C_per_s": "2.1e+11", "log10_rate_constant_per_s": {"rev-vdW-DF2": [-10.9, -7.0, -4.3], "r²SCAN+rVV10": [-11.9, -7.9, -5.0], "optB88-vdW": [-10.5, -6.7, -4.0], "RPBE": [-16.2, -11.4, -8.0], "range": [5.7, 4.7, 4.0], "range_without_RPBE": [1.4, 1.2, 1.0]}}}, "in_rev-vdW-DF2": {"apart": {"Ti(CH3CH(CH2)CH3)CpCl2*": "Ti to 4 Al and 1 Ti; C to 1 Al (×2); Cl to 1 Al (×2)", "H*": "H to 1 Al and 2 Ti", "TiCpCl2*": "Ti to 4 Al and 1 Ti; Cl to 1 Al (×2)", "CH3CH(CH3)CH3*": "no bond to the slab"}, "along_the_path": {"before": {"eV_against_the_top_on_the_structures_mesh": -0.64, "parting_Ti1–C2_Å": 2.1, "forming_C2–H27_Å": 3.47, "bonded": "Cl to 1 Al (×2); H to 1 Al"}, "top": {"eV_against_the_top_on_the_structures_mesh": 0.0, "parting_Ti1–C2_Å": 2.39, "forming_C2–H27_Å": 1.67, "bonded": "Ti to 2 Al; Cl to 1 Al (×2); H to 1 Al"}, "after": {"eV_against_the_top_on_the_structures_mesh": -2.2, "parting_Ti1–C2_Å": 5.14, "forming_C2–H27_Å": 1.1, "bonded": "Ti to 4 Al and 1 Ti; Cl to 1 Al (×2)"}}, "at_the_top": {"bonds_to_the_slab_Å": {"Ti1–Al(s)": [2.84, 3.16], "Cl25–Al(s)": [2.33], "Cl26–Al(s)": [2.35], "H27–Al(s)": [1.87]}, "own_bonds_Å": {"Ti1–C2": 2.39, "C2–C5": 1.53, "C5–C7": 1.53, "C5–C11": 1.53, "Ti1–C15": 2.38, "Ti1–C17": 2.42, "C15–C17": 1.42, "Ti1–C19": 2.46, "C17–C19": 1.42, "Ti1–C21": 2.43, "C19–C21": 1.42, "Ti1–C23": 2.4, "C15–C23": 1.42, "C21–C23": 1.41, "Ti1–Cl25": 2.62, "Ti1–Cl26": 2.61, "Ti1–H27": 1.77}, "bader_charge_e": -1.29, "bader_charges_e": {"Ti1": 1.49, "C2": -0.22, "C5": 0.08, "C7": 0.01, "C11": 0.02, "C15": -0.12, "C17": -0.13, "C19": -0.23, "C21": -0.13, "C23": -0.11, "Cl25": -0.79, "Cl26": -0.79}, "work_function_eV": {"clean": 4.27, "with_it": 4.08}, "largest_move_of_a_slab_atom_Å": 0.14, "wavenumbers_cm-1": "695i 33 36 47 58 65 71 84 90 126 136 138 151 167 198 214 224 234 246 270 290 300 321 349 393 415 538 586 587 605 806 806 810 812 826 841 890 896 902 904 935 936 991 1006 1009 1042 1045 1057 1121 1127 1154 1189 1240 1301 1304 1341 1359 1359 1367 1391 1421 1423 1426 1433 1444 1449 1635 2848 2907 2923 2966 2974 2985 2989 2998 3039 3052 3131 3135 3145 3156", "structure_Å": "Ti1 0.00 0.00 2.28; C2 -1.27 -1.56 3.58; H3 -1.74 -0.76 4.16; H4 -0.44 -2.00 4.15; C5 -2.32 -2.63 3.27; H6 -2.84 -2.38 2.31; C7 -1.67 -4.00 3.12; H8 -1.17 -4.30 4.06; H9 -2.41 -4.78 2.87; H10 -0.91 -4.01 2.32; C11 -3.40 -2.66 4.36; H12 -3.92 -1.69 4.43; H13 -2.96 -2.89 5.34; H14 -4.15 -3.44 4.14; C15 1.05 0.30 4.40; H16 1.16 -0.58 5.03; C17 1.99 0.75 3.44; H18 2.94 0.29 3.21; C19 1.45 1.91 2.81; H20 2.01 2.61 2.18; C21 0.18 2.16 3.39; H22 -0.50 2.97 3.12; C23 -0.06 1.17 4.37; H24 -0.96 1.09 4.98; Cl25 -2.46 0.89 2.22; Cl26 1.56 -2.09 2.28; H27 -1.02 -1.41 1.94; Al(s) -1.03 -1.46 0.07; Al(s) 1.34 1.82 0.07; Al(s) -3.26 0.29 0.11; Al(s) 1.34 -3.01 0.13"}}, "notes": ["Whatever has over nine atoms other than H is in a wider cell than the rest. Each energy is taken against its own cell's clean slab."], "doubts": ["Some of these results are doubtful; see the notes after them."], "notes_on_the_results": {"doubts": ["TiCpCl2* has a moment, but r²SCAN+rVV10 would make the whole slab a magnet. So that method ran without spin, and its energy includes rev-vdW-DF2's change with spin, of -0.02 eV.", "TiCpCl2* has a moment in RPBE that differs from rev-vdW-DF2's by over 2 μB, so that energy may include the slab's own magnetism."]}, "run_times": ["a search for a fragment's poses with the learned potential PET-MAD (138 atoms): 1,349 s on 16 vCPUs (AMD EPYC).", "a search for a step's saddles with the learned potential PET-MAD, 2 runs (139 atoms): 4,279 to 4,938 s each on 16 vCPUs (AMD EPYC, Intel Xeon).", "rev-vdW-DF2 search for a saddle and its ends in our DFT code, with the learned potential PET-MAD choosing the steps, 3 runs (139 atoms): 2,074 to 31,881 s each on 16 vCPUs (AMD EPYC, Intel Xeon).", "rev-vdW-DF2 relaxation of a slab in our DFT code (112 atoms): 58 s on 16 vCPUs (AMD EPYC).", "rev-vdW-DF2 single point on a slab in our DFT code, with a search for lower electronic states, 3 runs (112 to 139 atoms): 32 to 737 s each on 16 vCPUs (AMD EPYC).", "r²SCAN+rVV10 single point on a slab in our DFT code, with a search for lower electronic states, 2 runs (112 to 139 atoms): 96 to 432 s each on 16 vCPUs (AMD EPYC, Intel Xeon).", "optB88-vdW single point on a slab in our DFT code, with a search for lower electronic states, 2 runs (112 to 139 atoms): 53 to 102 s each on 16 vCPUs (AMD EPYC, Intel Xeon).", "RPBE single point on a slab in our DFT code, with a search for lower electronic states, 2 runs (112 to 139 atoms): 35 to 61 s each on 16 vCPUs (AMD EPYC).", "searches for saddles and their ends with a learned potential, and not DFT (139 atoms): 36 s on one shared H100.", "rev-vdW-DF2 force constants of an adsorbate by finite differences in our DFT code, 5 runs (139 atoms): 852 to 2,236 s each on 16 vCPUs (AMD EPYC, Intel Xeon)."]}